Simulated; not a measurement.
{"formula": "KCrVCl6", "space_group": "P-31c", "property": "band gap", "method": {"name": "HSE06, without phonons or spin–orbit coupling", "program": "dft", "known_error": "In our tests on 44 magnetic insulators of 3d metals, HSE06 missed the measured gap, mostly an edge of absorption, by 0.7 eV on average, and was usually too wide."}, "notes": ["HSE06 can hold up moments and open a false gap in a compound that is really a metal, as many with one d electron or a mixed valence are.", "The remaining notes are on the crystal's structure and ground state.", "r²SCAN+U+rVV10 can choose the wrong magnetic order, or give one to a crystal that really has none."], "caution": "The crystal's structure or ground state is in some doubt; see the notes after the results.", "values": {"band_gap_eV": 1.99, "gap_type": "direct", "valence_top_at": "M", "conduction_bottom_at": "M", "least_direct_gap_eV": 1.99, "sizes_of_the_largest_moments_within_atomic_spheres_μB": {"Cr": 2.81, "V": 2.48}}, "structure": {"cell": {"a": 6.268, "c": 13.672}, "sites": [["K", "2b", 0, 0, 0], ["Cr", "2c", "1/3", "2/3", 0.25], ["V", "2d", "2/3", "1/3", 0.25], ["Cl", "12i", 0.0134, 0.3699, 0.1504]], "relaxed_in": "r²SCAN+U+rVV10 (U = 1 eV on Cr and 1 eV on V)", "starting_structure": "a calculated one from the Alexandria database"}, "ground_state": {"method": "r²SCAN+U+rVV10", "program": "dft", "energy_above_hull_meV_per_atom": 12, "band_gap_eV": 1.05, "magnetic_order": "ferromagnetic", "kind_of_order_is_decided_in_this_method": false}, "notes_on_the_results": {"notes": ["Both edges belong to the majority spin.", "The remaining notes are on the crystal's structure and ground state.", "The magnetic order is undecided, since the lowest states are too close to rank with confidence."]}, "run_times": {"this_property": ["HSE06 single point (18 atoms, 32 k-points, spin-polarised): 45 s on 16 vCPUs (Intel Xeon)."]}}